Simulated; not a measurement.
{"formula": "C10H10AgBF4N4S", "space_group": "P2_12_12", "property": "effective masses", "method": {"name": "r²SCAN+rVV10 without spin–orbit coupling or phonons, as the bare bands' conductivity masses, averaged over each edge's carriers at 300 K", "program": "The DFT code and BoltzTraP2 26.3.1"}, "notes": ["The layers lie in the ab plane.", "A carrier's mass is the harmonic mean over directions.", "The distance to the next band is the least at one k-point, among the states within 0.1 eV of the edge.", "Spin–orbit coupling splits a degenerate valence top, and can make the holes' density-of-states mass lighter.", "Values are capped at 50 mₑ. A heavier mass is only rough, and the interpolation's noise can make it far too light.", "Coordinates of k are in the reciprocal axes of the conventional cell.", "The remaining notes are on the crystal's structure and ground state.", "r²SCAN+rVV10 puts Cu's and Ag's filled d levels too high, so such a compound's gap is typically 0.6 to 1.1 eV too narrow, and can close."], "caution": "Some of these results are doubtful; see the notes after them.", "values": {"electron_mass_mₑ": 6.2, "electron_masses_by_direction_mₑ": {"along a": 2.4, "along b": 21, "along c": "over 50"}, "electron_mass_within_layers_mₑ": 4.2, "electron_density_of_states_mass_mₑ": 11, "effective_density_of_conduction_states_at_300_K_per_cm3": 9.4e+20, "conduction_bottom_at": "zone-boundary point k = (0.5, 0.5, 0.5)", "distance_to_the_next_conduction_band_eV": 0.0, "hole_mass_mₑ": 13, "hole_masses_by_direction_mₑ": {"along b": 10, "along a": 12, "along c": 21}, "hole_mass_within_layers_mₑ": 11, "hole_density_of_states_mass_mₑ": 12, "effective_density_of_valence_states_at_300_K_per_cm3": 1.1e+21, "valence_top_at": "zone-boundary point k = (0.5, 0.5, 0)", "distance_to_the_next_valence_band_eV": 0.0}, "structure": {"cell": {"a": 7.498, "b": 8.488, "c": 10.007}, "sites": [["Ag", "2a", 0, 0, 0.0134], ["B", "2b", 0, 0.5, 0.2803], ["C", "4c", 0.0353, 0.2201, 0.744], ["C", "4c", 0.123, 0.3313, 0.6677], ["C", "4c", 0.1732, 0.0682, 0.3381], ["C", "4c", 0.1631, 0.319, 0.9322], ["C", "4c", 0.2323, 0.4387, 0.7337], ["N", "4c", 0.0546, 0.2139, 0.8773], ["N", "4c", 0.2473, 0.9306, 0.1331], ["H", "4c", 0.0555, 0.8642, 0.6994], ["H", "4c", 0.106, 0.3375, 0.5602], ["H", "4c", 0.1195, 0.1551, 0.2684], ["H", "4c", 0.179, 0.3151, 0.0398], ["H", "4c", 0.2349, 0.6277, 0.5938], ["S", "2a", 0, 0, 0.4503], ["F", "4c", 0.0393, 0.6304, 0.1993], ["F", "4c", 0.1481, 0.4654, 0.3614]], "relaxed_in": "r²SCAN+rVV10", "starting_structure": "a measured one from the Crystallography Open Database"}, "ground_state": {"method": "r²SCAN+rVV10", "program": "dft", "energy_above_hull_meV_per_atom": 227, "magnetic_order": "none"}, "notes_on_the_results": {"notes": ["Electrons, whose edge lies at the zone-boundary point k = (0.5, 0.5, 0.5): 2.37 mₑ along a, 20.9 along b and 58 along c, with a harmonic mean of 6.16. Within the layers the mass runs from 2.37 mₑ along a to 20.9 along b, with a harmonic mean of 4.25. Their density-of-states mass, with all bands and valleys, is 11.2 mₑ. Two bands meet at the edge, to within 5 meV.", "Two bands meet at the valence top, to within 5 meV.", "HSE06 puts the valence top at Γ, so the holes' masses may differ from these."], "on_the_method": {"known_error": "We have no test on bands as narrow as its electrons' and holes', whose masses depend strongly on the functional, and whose real carriers often hop as small polarons."}}, "run_times": {"this_property": ["r²SCAN+rVV10 single point with band energies, 7 runs (62 atoms, 3×3×3 k-mesh): from 14 s (bands at 2 k-points) to 2.3 min (bands at 320 k-points) on 16 vCPUs (AMD EPYC), summing to 8.8 min.", "BoltzTraP2, band interpolation and Boltzmann transport (62 atoms, 12 bands, 331 irreducible k-points): 8 s on 4 vCPUs (AMD EPYC).", "Together these used 2.4 vCPU-hours."]}}